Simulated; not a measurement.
{"formula": "Ni5(SeO3)4Cl2", "space_group": "P-1", "property": "orbital make-up of the electronic states", "method": {"name": "r²SCAN+U (U = 2.4 eV on Ni), with Löwdin's projections of the states", "program": "our DFT code", "known_error": "In our tests on eleven compounds of Cr to Ni, VASP's U, which acts on other orbitals than our DFT code's, gave the d states 1 to 9 points more of the valence edge, in one made the lowest empty state another band's, and moved the d states' centre up by up to 0.4 eV and the anion's p down by up to 0.6 in the five where those were compared, while another choice of orbitals often changes a share by 10 to 60% of itself."}, "notes": ["Our DFT code projects the states on free atoms' orbitals, made orthogonal by Löwdin's method, and our own script averages over energy, so counts and shares are approximate.", "A shell's centre is the mean energy of the middle 80% of its filled states, over all its element's atoms, and its marks are the means around their 10% and 90% points. Its count includes its share of the bonds, so a formally empty shell has one too.", "What a shell has below the lowest energy that is counted, as in the 2s bands of N, O and F, is left out, so its count can be short.", "Energies are from the valence-band top, and states are counted down to −12 eV. A shell may have gaps between its marks, so its centre is a mean and needn't be a level. Weight in a distant band can pull a mark far out, and the centre too.", "The U lowers the filled states of the shell that it acts on and raises the empty ones, so these figures depend on its size.", "The shares of the highest filled and the lowest empty state are means over any states that are degenerate with them. Those within 0.3 eV can differ, since a flatter band nearby can outweigh that state.", "The rest of the states lies in shells that aren't named, such as most elements' outer s, or in no orbital, as between the atoms. Most metals' empty p shells aren't projected on, so their neighbours' counts and shares take in part of that weight.", "These states are calculated without spin–orbit coupling, which would split Se 4p.", "The remaining notes are on the crystal's structure and ground state.", "In our tests on oxides of divalent Mn or Ni, the gap in r²SCAN with a U was mostly too narrow, by up to 1.8 eV.", "r²SCAN+U can choose the wrong magnetic order, or give one to a crystal that really has none."], "caution": "The crystal's structure or ground state is in some doubt; see the notes after the results.", "structure": {"cell": {"a": 8.114, "b": 9.302, "c": 9.414, "alpha": 101.92, "beta": 105.82, "gamma": 91.64}, "sites": [["Ni", "2i", 0.0358, 0.3861, 0.3696], ["Ni", "2i", 0.0864, 0.0109, 0.6772], ["Ni", "2i", 0.2361, 0.3076, 0.0575], ["Ni", "2i", 0.2565, 0.3935, 0.6941], ["Ni", "2i", 0.4225, 0.7554, 0.7745], ["Se", "2i", 0.1567, 0.6064, 0.9308], ["Se", "2i", 0.1754, 0.7348, 0.4061], ["Se", "2i", 0.2844, 0.1841, 0.389], ["Se", "2i", 0.446, 0.1165, 0.8247], ["Cl", "2i", 0.0183, 0.1305, 0.8983], ["Cl", "2i", 0.4503, 0.514, 0.2211], ["O", "2i", 0.0117, 0.6141, 0.4276], ["O", "2i", 0.0642, 0.1643, 0.3225], ["O", "2i", 0.0598, 0.4084, 0.1564], ["O", "2i", 0.107, 0.9033, 0.4658], ["O", "2i", 0.1967, 0.4262, 0.8955], ["O", "2i", 0.2101, 0.6349, 0.7695], ["O", "2i", 0.2844, 0.3661, 0.4793], ["O", "2i", 0.2799, 0.1789, 0.7004], ["O", "2i", 0.3273, 0.9554, 0.8082], ["O", "2i", 0.334, 0.1954, 0.2263], ["O", "2i", 0.3441, 0.7235, 0.5485], ["O", "2i", 0.4462, 0.2237, 0.9946]], "relaxed_in": "r²SCAN+U (U = 2.4 eV on Ni)", "starting_structure": "a calculated one from the Materials Project"}, "values": {"filled_shells": {"Ni 3d": {"electrons_per_atom": 8.2, "centre_eV": -2.74, "lower_mark_eV": -5.3, "upper_mark_eV": -1.0}, "Se 4p": {"electrons_per_atom": 2.1, "centre_eV": -5.15, "lower_mark_eV": -6.9, "upper_mark_eV": -1.6}, "Cl 3p": {"electrons_per_atom": 5.6, "centre_eV": -1.63, "lower_mark_eV": -4.0, "upper_mark_eV": -0.3}, "O 2p": {"electrons_per_atom": 5.0, "centre_eV": -3.38, "lower_mark_eV": -6.9, "upper_mark_eV": -0.8}}, "shares_within_0.3_eV_of_the_valence_band_top_percent": {"O 2p": 40, "Cl 3p": 34, "Ni 3d": 19, "Se 4p": 3, "the rest": 4}, "shares_within_0.3_eV_of_the_conduction_band_bottom_percent": {"Ni 3d": 69, "Se 4p": 14, "O 2p": 8, "Cl 3p": 2, "the rest": 7}, "shares_of_the_highest_filled_state_percent": {"Cl 3p": 54, "O 2p": 21, "Ni 3d": 19, "Se 4p": 3, "the rest": 4}, "shares_of_the_lowest_empty_state_percent": {"Ni 3d": 54, "Se 4p": 24, "O 2p": 10, "Cl 3p": 1, "the rest": 11}, "other_spins_edge_below_the_valence_band_top_eV": 0.03, "other_spins_edge_above_the_conduction_band_bottom_eV": 0.42, "top_and_bottom_have_opposite_spins": true}, "ground_state": {"method": "r²SCAN+U", "program": "our DFT code", "energy_above_hull_meV_per_atom": 0, "magnetic_order": "ferrimagnetic", "kind_of_order_is_decided_in_this_method": false}, "notes_on_the_results": {"notes": ["The remaining notes are on the crystal's structure and ground state.", "The magnetic order is undecided, since the lowest states are too close to rank with confidence.", "The gap depends on the order: in r²SCAN+U and on the same k-points, another state, with opposed spins and no net moment, has a gap that is 0.09 eV wider."]}, "run_times": {"this_property": ["Our DFT code, r²SCAN+U single point with density of states (46 atoms, 36 k-points, 294-point k-mesh for the density of states, spin-polarised): 12 min on 16 vCPUs (AMD EPYC)."]}}